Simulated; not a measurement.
{"molecule": "Nb(NH2)", "what": "How amidoniobium ionises, takes up an electron and breaks into ions, in the gas", "formula": "H2NNb", "ligands": {"NH2": "amido"}, "about": "Each species is calculated as one molecule in vacuum, in its lowest form found. Molecules are chosen to fill series, and some have never been made.", "series": ["The ions of M(NH2), in the gas", "The ions of NbX, in the gas", "The ions of Nb(NH2)ₙ, in the gas", "Ions by the loss of NH2 from M(NH2), in the gas", "Ions by the loss of X from NbX, in the gas", "Ions by the loss of NH2 from Nb(NH2)ₙ, in the gas"], "method": {"program": "PySCF 2.15.1, with density fitting. Our own code converges most of its orbitals, by direct minimisation, moves the atoms, and does some of its sums in a faster order.", "structures": "Relaxed in ωB97X-D3(BJ) and def2-TZVP (def2-SVP on C and H past 12 atoms), with core potentials beyond Kr, and with diffuse s and p functions for an anion. Differences of its forces gave the harmonic vibrations. Hirshfeld's charges and spins rest on spherical, spin-restricted Hartree–Fock atoms in their ground configurations, with fractional fillings.", "search": "A neutral's shapes, conformers and spins were searched with the learned potential OrbMol-v2, and then with DFT. Each ion was relaxed in its likely spins, first in def2-SVP, from the neutral's structure, from forms that the potential proposed and, with up to 8 atoms, from stretched and bent ones. It's the lowest form that any start reached, even if its bonds changed. Other isomers weren't searched for, and may lie lower.", "energies": "Differences of single points on those structures, with all electrons and scalar relativity (X2C), in x2c-TZVPPall with diffuse s, p and d functions (on H, x2c-TZVPall with a diffuse s). Each electronic state is the lowest found in ωB97X-D3(BJ), and the other methods start from it. Open shells are unrestricted, and so is a singlet where that was found to lower it. The main method is ωB97M-V, whose VV10 term is added after convergence, and B2GP-PLYP is a double hybrid. Each species has the spin that is lowest in ωB97M-V, unless all three other functionals put another lower. PBE0, and r²SCAN more so, tend to spread a hole or an extra electron too widely, which makes such ions too stable. An anion counts only if it holds its electron, in ωB97M-V and at its own structure, since the energy of one that doesn't depends on the basis.", "CCSD(T)": "On BHandHLYP's determinant of the same state, in x2c-QZVPPall with diffuse s to f functions (on H, x2c-TZVPPall with diffuse s and p). The empty orbitals are cut to the natural ones with fillings over about 10⁻⁴, and MP2 adds the rest. The valence is correlated, with the outer core of groups 1 to 12 and the filled d shell of groups 13 and 14. It isn't extrapolated to a complete basis.", "shared_terms": "Every method's value includes the same spin–orbit shift, from two-component X2C with Boettger's screening, in a split-valence basis, with 30% exact and 70% non-collinear Slater exchange, whose spin part is scaled where a transition metal's spin would otherwise change. In tests that scaling itself lowered a state by up to 0.14 eV (2% of an ionisation energy), and which states had it isn't recorded. The shift can also miss much of a degenerate level's lowering, which matters most in small radicals of heavy metals. Adiabatic values and thresholds are for 0 K, with the same unscaled zero-point energies. Vertical ones have none. An affinity is positive where the anion lies below the neutral.", "neutrals_whose_search_was_refined_in_PBE0-D3(BJ)_in_dft": ["NH2"]}, "checks_against_measurements": ["On 24 measured vertical ionisation energies of transition metals' compounds (d⁰ and d¹⁰ halides and oxides, metallocenes and two carbonyls), ωB97M-V is off by a mean of 0.22 eV (2.3%), which passes the limit of 5% that was set beforehand, as do its trends. It had no case like this one, so this counts as unchecked.", "On 23 measured adiabatic ionisation energies of transition metals' compounds (small oxides, carbonyls, Cp compounds and three monofluorides), ωB97M-V is off by a mean of 0.22 eV (2.9%), which passes the limit of 5% that was set beforehand, as do its trends. It had no case like this one, so this counts as unchecked.", "On 36 measured adiabatic electron affinities of transition metals' compounds (mostly oxides and carbonyls, with only two halides), ωB97M-V is off by a mean of 0.20 eV (9.8%), which passes the limit of 12% that was set beforehand, as do its trends. It had no case like this one, so this counts as unchecked.", "On 14 measured vertical detachment energies (two thirds of them of metal halides' closed-shell anions), ωB97M-V is off by a mean of 0.13 eV (2.7%), but that is too few to judge. It gave no value for 1 more. Its mean signed error is -2.0%, and its largest is 0.22 eV. Its differences between related molecules are 17% off, and 5 of the 5 that are clearly not zero have the right sign. The other methods' mean errors are PBE0-D3(BJ) 11.1% on 14, r²SCAN-D4 15.0% on 14, B2GP-PLYP-D3(BJ) 5.4% on 14, CCSD(T) 1.2% on 14.", "On 16 measured thresholds of dissociative ionisation (of halomethanes, three hydrides and three carbonyls), ωB97M-V is off by a mean of 0.25 eV (2.1%), which passes the limit of 3% that was set beforehand, as do its trends. It had no case like this one, so this counts as unchecked.", "Vertical affinities and the other thresholds have no check of their own."], "check_of_the_search": "120 of these molecules, of up to 25 atoms, were drawn at random and calculated again from other starts, with twice the search. Of 63 main-group ones, 59 kept their ionisation energies and adiabatic affinity within 0.05 eV (about 0.5% of an ionisation energy), and in 1 a value changed by over 0.2 eV or only one search found the ion. Of 57 with a transition metal, 54 kept their ionisation energies and adiabatic affinity within 0.05 eV (about 0.5% of an ionisation energy), and in none a value changed by over 0.2 eV or only one search found the ion.", "check_in_a_second_code": "Psi4 1.11 repeated ωB97M-V's single points for 56 small molecules drawn at random, from its own first guess and with no search for the electronic state. Of 99 adiabatic ionisation energies and affinities, 88 agree within 0.02 eV (about 0.2% of an ionisation energy, or 1% of an affinity), and 9 differ by over 0.1 eV. In 8 of those Psi4's total energies are the higher, as they would be if it stopped in a higher state. The median difference is 0.3 meV. ", "doubts": ["One determinant may give only part of the spin–orbit lowering of the free Nb⁺, so thresholds that produce it may be too high.", "One determinant may give only part of the spin–orbit lowering of the free Nb⁻, so thresholds that produce it may be too high.", "Some of these results are doubtful; see the notes after them."], "ionisation": {"vertical_ionisation_energy": {"eV": {"ωB97M-V": 6.47, "PBE0-D3(BJ)": 6.66, "r²SCAN-D4": 6.77, "B2GP-PLYP-D3(BJ)": 6.52, "CCSD(T)": 6.63}, "agreement": "They agree on its sign, and span 0.30 eV (5% of ωB97M-V's).", "of_which_eV": {"spin–orbit": -0.02}}, "adiabatic_ionisation_energy": {"eV": {"ωB97M-V": 6.45, "PBE0-D3(BJ)": 6.63, "r²SCAN-D4": 6.75, "B2GP-PLYP-D3(BJ)": 6.51, "CCSD(T)": 6.62}, "agreement": "They agree on its sign, and span 0.30 eV (5% of ωB97M-V's).", "of_which_eV": {"zero-point": 0.01, "spin–orbit": -0.01}}, "the_ion's_relaxation_from_the_neutral's_structure_in_ωB97M-V_eV": -0.03, "the_orbital_that_is_emptied_in_ωB97M-V": {"percent_on": {"Nb 5s": 74, "Nb 4d": 21, "beyond the free atoms' filled and partly filled shells": 4}, "rms_radius_Å": 1.9, "without_that_electron_it_is_a": "quartet"}}, "attachment": {"vertical_electron_affinity": {"eV": {"ωB97M-V": 0.55, "PBE0-D3(BJ)": 0.37, "r²SCAN-D4": 0.35, "B2GP-PLYP-D3(BJ)": 0.49, "CCSD(T)": 0.7}, "agreement": "They agree on its sign, and span 0.35 eV (64% of ωB97M-V's).", "of_which_eV": {"spin–orbit": 0.0}}, "adiabatic_electron_affinity": {"eV": {"ωB97M-V": 0.58, "PBE0-D3(BJ)": 0.39, "r²SCAN-D4": 0.36, "B2GP-PLYP-D3(BJ)": 0.51, "CCSD(T)": 0.73}, "agreement": "They agree on its sign, and span 0.37 eV (64% of ωB97M-V's).", "of_which_eV": {"zero-point": 0.02, "spin–orbit": 0.0}}, "anion's_vertical_detachment_energy": {"eV": {"ωB97M-V": 0.58, "PBE0-D3(BJ)": 0.4, "r²SCAN-D4": 0.37, "B2GP-PLYP-D3(BJ)": 0.52, "CCSD(T)": 0.73}, "agreement": "They agree on its sign, and span 0.36 eV (62% of ωB97M-V's).", "of_which_eV": {"spin–orbit": 0.0}}, "the_ion's_relaxation_from_the_neutral's_structure_in_ωB97M-V_eV": -0.01, "the_extra_electron's_orbital_in_the_relaxed_anion_in_ωB97M-V": {"percent_on": {"Nb 5s": 86, "beyond the free atoms' filled and partly filled shells": 10}, "rms_radius_Å": 2.9, "without_that_electron_it_is_a": "quintet"}}, "breaking": {"a_threshold_is": "The least energy that an electron has to bring, for two parts at rest in their lowest forms. An ion can appear later than that, since no barrier or rate of breaking is calculated, and attachment happens only at the molecule's resonances, which aren't calculated either. A negative threshold means that the step gives out energy. To break a bond into neutrals or an ion pair, an electron usually has to excite the molecule first, which can take several eV more than the energy given. Only the breaks that are listed were calculated, and another, such as one within a ligand or the loss of H2 or HX, may need less.", "breaks": [{"parts": [{"species": "Nb", "name": "niobium atom", "spins": {"Nb": "sextet", "Nb⁺": "quintet", "Nb⁻": "quintet"}, "in_ωB97M-V_eV": {"adiabatic ionisation energy": 6.59, "adiabatic electron affinity": 0.7}}, {"species": "NH2", "name": "amino radical", "spins": {"NH2": "doublet", "NH2⁺": "triplet", "NH2⁻": "singlet"}, "in_ωB97M-V_eV": {"adiabatic ionisation energy": 11.11, "adiabatic electron affinity": 0.67}}], "thresholds": [{"bond dissociation energy at 0 K": "Nb(NH2) → Nb + NH2", "eV": {"ωB97M-V": 3.84, "PBE0-D3(BJ)": 3.79, "r²SCAN-D4": 3.76, "B2GP-PLYP-D3(BJ)": 3.91, "CCSD(T)": 3.91}, "agreement": "They agree on its sign, and span 0.15 eV (4% of ωB97M-V's).", "of_which_eV": {"zero-point": -0.12, "spin–orbit": -0.01}}, {"dissociative ionisation": "e⁻ + Nb(NH2) → Nb⁺ + NH2 + 2 e⁻", "eV": {"ωB97M-V": 10.42, "PBE0-D3(BJ)": 10.67, "r²SCAN-D4": 10.83, "B2GP-PLYP-D3(BJ)": 10.58, "CCSD(T)": 10.67}, "agreement": "They agree on its sign, and span 0.41 eV (4% of ωB97M-V's).", "of_which_eV": {"zero-point": -0.12, "spin–orbit": -0.02}, "dissociation_energy_of_Nb(NH2)⁺_into_these_in_ωB97M-V_eV": 3.98}, {"dissociative ionisation": "e⁻ + Nb(NH2) → Nb + NH2⁺ + 2 e⁻", "eV": {"ωB97M-V": 14.94, "PBE0-D3(BJ)": 14.89, "r²SCAN-D4": 14.84, "B2GP-PLYP-D3(BJ)": 14.99, "CCSD(T)": 15.04}, "agreement": "They agree on its sign, and span 0.20 eV (1% of ωB97M-V's).", "of_which_eV": {"zero-point": -0.19, "spin–orbit": -0.01}, "dissociation_energy_of_Nb(NH2)⁺_into_these_in_ωB97M-V_eV": 8.5}, {"dissociative attachment": "e⁻ + Nb(NH2) → Nb⁻ + NH2", "eV": {"ωB97M-V": 3.13, "PBE0-D3(BJ)": 3.3, "r²SCAN-D4": 3.29, "B2GP-PLYP-D3(BJ)": 3.23, "CCSD(T)": 3.06}, "agreement": "They agree on its sign, and span 0.24 eV (8% of ωB97M-V's).", "of_which_eV": {"zero-point": -0.12, "spin–orbit": -0.01}, "dissociation_energy_of_Nb(NH2)⁻_into_these_in_ωB97M-V_eV": 3.71}, {"dissociative attachment": "e⁻ + Nb(NH2) → Nb + NH2⁻", "eV": {"ωB97M-V": 3.17, "PBE0-D3(BJ)": 3.25, "r²SCAN-D4": 3.23, "B2GP-PLYP-D3(BJ)": 3.27, "CCSD(T)": 3.19}, "agreement": "They agree on its sign, and span 0.10 eV (3% of ωB97M-V's).", "of_which_eV": {"zero-point": -0.14, "spin–orbit": -0.01}, "dissociation_energy_of_Nb(NH2)⁻_into_these_in_ωB97M-V_eV": 3.75}, {"ion pair": "e⁻ + Nb(NH2) → Nb⁺ + NH2⁻ + e⁻", "eV": {"ωB97M-V": 9.75, "PBE0-D3(BJ)": 10.13, "r²SCAN-D4": 10.3, "B2GP-PLYP-D3(BJ)": 9.93, "CCSD(T)": 9.95}, "agreement": "They agree on its sign, and span 0.55 eV (6% of ωB97M-V's).", "of_which_eV": {"zero-point": -0.14, "spin–orbit": -0.02}}]}], "notes": ["In ωB97M-V the lowest dissociative ionisation here is e⁻ + Nb(NH2) → Nb⁺ + NH2 + 2 e⁻, at 10.42 eV. It's the lowest in the other methods too.", "In ωB97M-V the lowest dissociative attachment here is e⁻ + Nb(NH2) → Nb⁻ + NH2, at 3.13 eV. Another is lower in PBE0-D3(BJ) and r²SCAN-D4."]}, "structures": [{"species": "Nb(NH2)", "spin": "quintet", "⟨S²⟩_in_ωB97M-V": 6.01, "spins_relaxed": ["singlet", "triplet", "quintet"], "electronic_energies_of_other_low_spins_over_this_one_eV": {"triplet": {"ωB97M-V": 0.44, "PBE0-D3(BJ)": 0.59, "r²SCAN-D4": 0.5, "B2GP-PLYP-D3(BJ)": 0.43, "note": "This is a mixture of spins (⟨S²⟩ is 2.56 in ωB97M-V), so the pure triplet's gap may differ much."}}, "starts_relaxed": {"by the learned potential": 42, "by DFT": 15}, "in_ωB97X-D3(BJ)": {"parts": [{"part": "Nb", "count": 1, "Hirshfeld_charge_e": 0.2, "Hirshfeld_spin": 3.93}, {"part": "NH2", "count": 1, "distances_Å": {"Nb–N": 1.966}, "Hirshfeld_charge_e": -0.2, "Hirshfeld_spin": 0.07}], "zero_point_energy_eV": 0.646, "harmonic_wavenumbers_cm⁻¹": "528 535 659 1563 3526 3616", "atoms_Å": "Nb 0.000 0.000 0.000; N -0.545 0.918 -1.651; H -0.248 0.669 -2.588; H -1.169 1.715 -1.700"}}, {"species": "Nb(NH2)⁺", "spin": "quartet", "⟨S²⟩_in_ωB97M-V": 3.77, "spins_relaxed": ["doublet", "quartet", "sextet"], "starts_relaxed": {"by the learned potential": 18, "by DFT": 6}, "in_ωB97X-D3(BJ)": {"parts": [{"part": "Nb", "count": 1, "Hirshfeld_charge_e": 1.03, "Hirshfeld_spin": 2.98}, {"part": "NH2", "count": 1, "distances_Å": {"Nb–N": 1.919}, "Hirshfeld_charge_e": -0.03, "Hirshfeld_spin": 0.02}], "zero_point_energy_eV": 0.655, "harmonic_wavenumbers_cm⁻¹": "488 686 731 1586 3496 3572", "atoms_Å": "Nb 0.000 0.000 0.000; N -0.531 0.892 -1.614; H -0.206 0.670 -2.552; H -1.189 1.666 -1.672"}}, {"species": "Nb(NH2)⁻", "spin": "quartet", "⟨S²⟩_in_ωB97M-V": 3.85, "spins_relaxed": ["doublet", "quartet", "sextet"], "starts_relaxed": {"by the learned potential": 24, "by DFT": 8}, "in_ωB97X-D3(BJ)": {"parts": [{"part": "Nb", "count": 1, "Hirshfeld_charge_e": -0.67, "Hirshfeld_spin": 2.94}, {"part": "NH2", "count": 1, "distances_Å": {"Nb–N": 2.008}, "Hirshfeld_charge_e": -0.33, "Hirshfeld_spin": 0.06}], "zero_point_energy_eV": 0.626, "harmonic_wavenumbers_cm⁻¹": "387 491 584 1543 3501 3590", "atoms_Å": "Nb 0.000 0.000 0.000; N -0.563 0.936 -1.684; H -0.236 0.711 -2.618; H -1.219 1.709 -1.735"}}], "notes_on_the_results": {"doubts": ["In the reference determinant of B2GP-PLYP-D3(BJ), Nb(NH2)⁻ is a mixture of spins (⟨S²⟩ is 4.11, against 3.75 for a pure quartet), which makes B2GP-PLYP-D3(BJ) less sure.", "In the reference determinant of B2GP-PLYP-D3(BJ), Nb(NH2)⁻ at the neutral's structure is a mixture of spins (⟨S²⟩ is 4.10, against 3.75 for a pure quartet), which makes B2GP-PLYP-D3(BJ) less sure."]}, "run_times": ["search over shapes, conformers and spins, with the learned potential OrbMol-v2 (4 atoms): 20 s on 4 vCPUs (AMD EPYC).", "ωB97X-D3(BJ) relaxations of a neutral species, with its vibrations, and its single points in four functionals and with spin–orbit coupling, and its ions at that structure, its Hartree–Fock orbitals and its dipole in small fields, in PySCF, 3 runs (1 to 4 atoms): 36 to 432 s each on 4 vCPUs (AMD EPYC).", "CCSD(T) in a quadruple-zeta basis, in PySCF, 9 runs (1 to 4 atoms): 9 to 229 s each on 4 vCPUs (AMD EPYC, Intel Xeon).", "search over the ions' shapes, conformers and spins, with the learned potential OrbMol-v2, 2 runs (3 to 4 atoms): 16 to 19 s each on 4 vCPUs (AMD EPYC).", "ωB97X-D3(BJ) relaxations of a cation, with its vibrations, and its single points in four functionals and with spin–orbit coupling, in PySCF, 3 runs (1 to 4 atoms): 22 to 223 s each on 4 vCPUs (AMD EPYC).", "ωB97X-D3(BJ) relaxations of an anion, with its vibrations, and its single points in four functionals and with spin–orbit coupling, in PySCF, 3 runs (1 to 4 atoms): 26 to 321 s each on 4 vCPUs (AMD EPYC)."]}